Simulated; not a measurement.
{"formula": "AuZn6Ga2", "space_group": "Immm", "property": "relaxed structure and formation energy", "method": {"name": "r²SCAN", "program": "dft", "known_error": "On alloys and other crystals with few anions or none in our tests, it missed measured formation enthalpies by 0.05 eV per atom and volumes by 1.5% on average. Its competing phases and elements may have used any of our builds. Put on one zero, their energies agreed within 0.13 meV per atom in nine of ten, but about one magnetic run in fifty ended in another state."}, "notes": ["The values with spin–orbit coupling rest on a further run, with no atom moved. All the others leave it out.", "The hull is built from a list of measured and predicted phases of these elements, in the same method. Most of those were relaxed by a learned potential and then loosely by DFT, which in a few left the potential's cell as it was.", "In our tests the cohesive energies of 22 transition metals missed by 0.4 eV per atom on average, and a compound carries its elements' errors in proportion.", "The states at the Fermi level are averaged over about 0.1 eV.", "A label such as Zn1 counts that element's sites, in the structure's order.", "The formation energy is relative to fcc Au, hcp Zn and α-Ga.", "Our list of phases has no other structure of this formula, so none was compared."], "values": {"formation_energy_eV_per_atom": -0.024, "energy_above_hull_meV_per_atom": 56, "cohesive_energy_eV_per_atom": 2.02, "band_gap_eV": 0.0, "states_at_fermi_level_per_eV_per_atom": 0.29, "unenhanced_sommerfeld_coefficient_mJ_per_K2_per_mol_of_atoms": 0.69, "density_g_per_cm3": 7.68, "volume_Å3_per_atom": 17.5, "magnetic_order": "none", "formation_energy_with_spin_orbit_eV_per_atom": -0.03, "band_gap_with_spin_orbit_eV": 0.0, "states_at_fermi_level_with_spin_orbit_per_eV_per_atom": 0.3, "dimensions_of_bonding": 3, "is_polar": false, "nearest_neighbours_Å": {"Zn–Ga": 2.56, "Au–Zn": 2.6}, "neighbours": {"Au": "8 Zn at 2.60 Å [cube]", "Zn1": "2 Ga at 2.57 Å, 2 Au at 2.60 Å and 6 Zn (1 at 2.94, 4 at 2.95 and 1 at 3.12 Å)", "Zn2": "3 Ga at 2.56 Å, 1 Au at 2.60 Å and 6 Zn at 2.92 to 3.05 Å", "Ga": "8 Zn (6 at 2.56 and 2 at 2.57 Å) [cube]"}, "lowest_mixture_of_other_formulas": [{"formula": "AuZn3", "space_group": "Pm-3n", "share_of_atoms": 0.444, "formation_energy_eV_per_atom": -0.18, "structure_is_from": "the Materials Project"}, {"formula": "Zn", "share_of_atoms": 0.333}, {"formula": "Ga", "share_of_atoms": 0.222}], "energy_above_that_mixture_meV_per_atom": 56}, "structure": {"cell": {"a": 4.148, "b": 6.058, "c": 12.532}, "sites": [["Au", "2a", 0, 0, 0], ["Zn", "4h", 0, 0.2422, 0.5], ["Zn", "8l", 0, 0.252, 0.1677], ["Ga", "4i", 0, 0, 0.3313]], "relaxed_in": "r²SCAN", "before_relaxation": {"source": "a calculated one from the Alexandria database", "space_group": "C2/m", "cell": {"a": 13.403, "b": 6.102, "c": 4.241, "beta": 107.78}, "sites": [["Au", "2a", 0, 0, 0], ["Zn", "4h", 0, 0.2564, 0.5], ["Zn", "8j", 0.1672, 0.2538, 0.1672], ["Ga", "4i", 0.3312, 0, 0.3311]]}}, "notes_on_the_results": {"notes": ["DFT reaches this structure both by itself and after a learned potential has taken the relaxation's first steps. No distortion of lower symmetry was looked for, except any that an order of spins or orbitals brings, so the crystal may be unstable against one.", "The crystal's relaxation began in space group C2/m with 9 atoms in the primitive cell, and ended within 0.03 Å of the higher symmetry of space group Immm.", "No lower state came from starting with parallel spins."]}, "run_times": {"relaxation_and_ground_state": ["The learned potential PET-MAD, first guess at the structure, which DFT may not use (9 atoms): 10 s on 4 vCPUs (AMD EPYC).", "r²SCAN single point, 5 runs (9 atoms): from 11 s (60 k-points, spin-polarised) to 19 s (192 k-points, spin-polarised, light settings) on 4 vCPUs, summing to 70 s.", "r²SCAN relaxation, 3 runs (9 atoms): from 7 s (100 k-points, 5 steps) to 28 s (512 k-points, 10 steps) on 16 vCPUs (AMD EPYC), summing to 53 s.", "r²SCAN single point with band energies (9 atoms, 324 k-points, bands at 374 k-points): 13 s on 16 vCPUs (AMD EPYC).", "r²SCAN single point with density of states (9 atoms, 135 k-points, 1,080-point k-mesh for the density of states): 7 s on 16 vCPUs (AMD EPYC).", "r²SCAN+SOC single point with density of states (9 atoms, 135 k-points, 1,080-point k-mesh for the density of states): 34 s on 16 vCPUs (AMD EPYC).", "Together these used 34 vCPU-minutes."]}}